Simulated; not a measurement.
{"material": "amorphous Si₆₄P₂₀B₉Al₇ oxide", "family": "silicate glasses and oxynitrides", "design": {"base": "Si", "second": "Al", "second_percent": 7, "third": "B", "third_percent": 9, "fourth": "P", "fourth_percent": 20, "nitrogen": 0}, "nominal_atomic_percent": {"Al": 2.32, "B": 2.98, "O": 66.89, "P": 6.62, "Si": 21.19}, "method": "One cell of this glass, which learned potentials quenched from the melt and DFT then relaxed. One cell's values scatter about the glass's. Springs kept the hot anions from pairing. So fast a quench leaves more disorder than a real glass has, and the composition may really crystallise or unmix. VASP then calculated the cells in r²SCAN+rVV10 at one k-point, without spin. A learned potential proposes how the ions follow a strain or a field, and directions in which it slides are pinned. That can leave one cell's modulus a fifth too high. The moduli are Voigt's averages, an upper bound. Neighbours are counted within 1.32 times the cation's usual distance to its three nearest anions, and their means are over the cations. The mean bond length averages each kind of bond's median. The formation energy is from the elements' crystals and molecules, with no correction. The electrons' responses are plain r²SCAN's. The spectrum is of independent electrons on a finer mesh, with the empty bands raised by HSE06's shift. Tauc's line is fitted where α is 30,000 to 200,000 per cm, and no gap is given where it ends well below the cells' lowest transitions. The index is at 633 nm, from ε∞ in a finite field, with that spectrum's dispersion.", "check_against_measurements": {"summary": "Against measurements on dense films and bulk glasses of oxides and oxynitrides, this method's mean error, and its root-mean-square error in a change, were: density 1% low and 5% (45 cases); Young's modulus 18% low and 21% (29 cases); index 1% high and 3% (34 cases); dielectric constant κ 3% low and 37% (76 cases); Tauc gap 13% low and 23% (31 cases, and 1 with no value). Over amorphous materials of all sorts, they were 1% high and 2% for 50 bond lengths, and 1% high and 13% for 53 coordination numbers. No formation energy or thermal conductivity was compared.", "properties": {"density": {"bar": "met", "least_change_taken_as_resolved": "12%"}, "Young's modulus": {"bar": "missed, with an error in a change of 21% (23% among films), against a bar of 11% and 64% for predicting no change", "least_change_taken_as_resolved": "26%"}, "refractive index": {"bar": "missed, with an error in a change of 4.1% among films, against a bar of 3.5% and 19% for predicting no change", "least_change_taken_as_resolved": "7%"}, "dielectric constant κ": {"bar": "missed, with an error in a change of 37% (45% among films), against a bar of 15% and 90% for predicting no change", "least_change_taken_as_resolved": "45%"}, "Tauc gap": {"bar": "missed, with an error in a change of 23%, against a bar of 9% and 39% for predicting no change", "least_change_taken_as_resolved": "26%"}, "mean bond length": {"bar": "missed, with an error in a change of 2.7% among films, against a bar of 2% and 22% for predicting no change", "least_change_taken_as_resolved": "4%"}, "mean coordination number": {"bar": "missed, with an error in a change of 13% (15% among films), against a bar of 10% and 69% for predicting no change", "least_change_taken_as_resolved": "17%"}}}, "atoms_in_the_cell": {"Al": 3, "B": 3, "O": 66, "P": 6, "Si": 21}, "density_g_per_cm3": 2.207, "youngs_modulus_gpa": 51.714, "mean_coordination": 3.909, "mean_bond_length_angstrom": 1.602, "formation_energy_ev_per_atom": -2.797, "bulk_modulus_gpa": 27.209, "shear_modulus_gpa": 21.853, "failures": [], "structure_from_the_learned_potential": {"cubic_cell_side_angstrom": 11.355, "positions_angstrom": {"Al": [[3.569, 0.366, 1.908], [6.025, 7.975, 10.846], [0.169, 2.169, 8.954]], "B": [[6.677, 0.121, 6.816], [8.844, 10.397, 1.263], [6.33, 7.1, 5.788]], "O": [[6.784, 11.075, 8.12], [9.294, 1.772, 4.862], [3.982, 2.33, 7.074], [6.727, 5.965, 5.128], [1.05, 6.344, 8.019], [10.76, 0.827, 9.913], [10.354, 2.868, 7.893], [10.106, 7.631, 8.655], [6.327, 2.315, 10.398], [0.992, 3.513, 3.34], [4.688, 3.709, 0.608], [9.215, 7.183, 2.373], [3.174, 7.947, 2.752], [5.001, 7.492, 9.492], [0.428, 6.21, 2.684], [7.168, 1.748, 1.401], [7.815, 10.714, 2.106], [3.589, 6.662, 7.421], [5.946, 10.807, 5.895], [4.559, 9.059, 7.254], [2.68, 1.8, 2.501], [4.751, 8.43, 0.637], [7.28, 3.337, 5.058], [7.345, 1.267, 6.433], [1.693, 1.826, 8.261], [0.381, 8.58, 6.814], [2.629, 10.466, 2.541], [3.764, 0.493, 8.932], [2.156, 8.037, 0.23], [3.851, 2.994, 9.594], [6.147, 7.055, 7.142], [6.029, 8.256, 5.123], [9.117, 4.834, 6.819], [10.935, 4.207, 1.213], [0.847, 10.213, 11.318], [9.58, 6.823, 11.088], [9.131, 2.184, 11.187], [3.582, 6.055, 1.022], [4.826, 4.182, 5.352], [7.727, 0.187, 10.546], [3.044, 9.793, 10.06], [5.868, 4.744, 9.842], [7.138, 9.046, 9.931], [2.082, 3.842, 0.71], [9.083, 9.176, 0.796], [6.333, 4.484, 7.345], [3.375, 4.168, 2.876], [10.14, 5.083, 9.131], [2.471, 4.465, 6.679], [2.788, 2.677, 4.808], [3.424, 0.515, 0.112], [5.329, 10.723, 10.372], [9.81, 0.037, 0.912], [7.816, 6.245, 9.111], [7.167, 7.244, 0.604], [1.674, 6.698, 5.527], [10.009, 4.981, 3.653], [8.184, 3.665, 8.866], [5.237, 0.223, 2.297], [0.138, 1.807, 0.733], [3.876, 9.661, 4.729], [1.372, 9.048, 4.371], [6.983, 1.151, 3.964], [0.504, 3.414, 10.092], [10.593, 7.536, 4.671], [1.096, 8.558, 9.391]], "P": [[2.455, 3.008, 3.354], [9.494, 4.113, 8.046], [7.859, 1.876, 5.049], [3.864, 11.086, 10.258], [10.315, 1.135, 11.335], [1.655, 9.189, 10.686]], "Si": [[5.159, 3.436, 10.444], [7.554, 1.657, 11.204], [7.044, 4.86, 8.737], [6.821, 10.549, 9.637], [5.083, 9.44, 5.755], [0.286, 7.77, 8.213], [6.387, 4.502, 5.742], [3.244, 1.989, 8.474], [0.667, 7.975, 5.325], [6.775, 0.578, 2.456], [4.818, 7.586, 7.934], [11.297, 4.638, 2.718], [8.69, 7.585, 0.881], [3.443, 4.502, 1.245], [0.602, 3.371, 0.287], [2.205, 6.046, 6.919], [3.483, 7.671, 1.19], [9.373, 6.48, 9.529], [10.305, 6.607, 3.39], [3.563, 3.478, 6.025], [2.776, 9.287, 3.589]]}}, "structure_relaxed_by_dft": {"cubic_cell_side_angstrom": 11.354, "positions_angstrom": {"Al": [[3.558, 0.382, 1.897], [6.019, 7.976, 10.841], [0.162, 2.157, 8.953]], "B": [[6.688, 0.137, 6.815], [8.836, 10.393, 1.251], [6.341, 7.102, 5.799]], "O": [[6.772, 11.115, 8.128], [9.297, 1.812, 4.802], [3.99, 2.321, 7.064], [6.741, 5.967, 5.136], [1.065, 6.336, 8.027], [10.773, 0.813, 9.919], [10.333, 2.849, 7.903], [10.12, 7.61, 8.656], [6.321, 2.315, 10.403], [0.992, 3.515, 3.349], [4.673, 3.706, 0.606], [9.219, 7.189, 2.372], [3.186, 7.937, 2.763], [4.988, 7.474, 9.503], [0.424, 6.196, 2.688], [7.201, 1.762, 1.402], [7.804, 10.714, 2.092], [3.599, 6.655, 7.409], [5.943, 10.821, 5.902], [4.564, 9.058, 7.263], [2.669, 1.807, 2.494], [4.754, 8.443, 0.636], [7.26, 3.323, 5.052], [7.393, 1.26, 6.414], [1.687, 1.841, 8.253], [0.403, 8.577, 6.825], [2.649, 10.454, 2.529], [3.747, 0.489, 8.93], [2.161, 8.049, 0.247], [3.846, 2.987, 9.588], [6.152, 7.049, 7.159], [6.043, 8.266, 5.145], [9.116, 4.806, 6.812], [10.905, 4.184, 1.233], [0.848, 10.214, 11.318], [9.584, 6.81, 11.092], [9.147, 2.179, 11.168], [3.586, 6.06, 1.01], [4.822, 4.19, 5.343], [7.72, 0.188, 10.552], [3.042, 9.797, 10.069], [5.857, 4.745, 9.837], [7.116, 9.05, 9.916], [2.061, 3.856, 0.717], [9.071, 9.171, 0.78], [6.328, 4.474, 7.339], [3.362, 4.172, 2.872], [10.133, 5.065, 9.122], [2.474, 4.457, 6.676], [2.793, 2.678, 4.795], [3.408, 0.525, 0.105], [5.318, 10.736, 10.373], [9.806, 0.031, 0.897], [7.818, 6.238, 9.115], [7.163, 7.238, 0.591], [1.676, 6.695, 5.527], [9.992, 4.985, 3.67], [8.172, 3.66, 8.861], [5.232, 0.265, 2.272], [0.137, 1.797, 0.745], [3.878, 9.656, 4.737], [1.376, 9.044, 4.367], [6.99, 1.143, 3.961], [0.48, 3.401, 10.099], [10.595, 7.533, 4.678], [1.105, 8.541, 9.413]], "P": [[2.451, 3.009, 3.35], [9.482, 4.095, 8.045], [7.867, 1.88, 5.028], [3.856, 11.094, 10.257], [10.322, 1.126, 11.334], [1.662, 9.192, 10.695]], "Si": [[5.151, 3.435, 10.439], [7.564, 1.667, 11.195], [7.033, 4.861, 8.731], [6.806, 10.561, 9.634], [5.088, 9.451, 5.763], [0.304, 7.763, 8.224], [6.385, 4.499, 5.734], [3.239, 1.986, 8.463], [0.673, 7.976, 5.328], [6.777, 0.591, 2.445], [4.819, 7.581, 7.942], [11.278, 4.624, 2.733], [8.687, 7.58, 0.879], [3.432, 4.51, 1.24], [0.585, 3.366, 0.296], [2.213, 6.038, 6.916], [3.492, 7.674, 1.196], [9.378, 6.466, 9.531], [10.302, 6.607, 3.394], [3.567, 3.472, 6.019], [2.784, 9.285, 3.59]]}}, "run_times": ["melt and quench on the learned potential PET-MAD-S 1.6 (with VASP's single points, to correct its pressure), 6 runs (99 to 103 atoms): 8,040 to 12,022 s each on 4 vCPUs (AMD EPYC).", "r²SCAN+rVV10 relaxation in VASP, 6 runs (99 to 103 atoms): 195 to 684 s each on 16 vCPUs (AMD EPYC, Intel Xeon).", "r²SCAN response to a field in VASP, 4 runs (99 to 103 atoms): 1,130 to 1,933 s each on 16 vCPUs (AMD EPYC).", "r²SCAN+rVV10 force constants in VASP, 4 runs (99 to 103 atoms): 431 to 839 s each on 16 vCPUs (AMD EPYC, Intel Xeon).", "r²SCAN+rVV10 elastic constants in VASP, 6 runs (99 to 103 atoms): 913 to 1,209 s each on 16 vCPUs (AMD EPYC).", "HSE06 levels in VASP, 4 runs (99 to 103 atoms): 103 to 301 s each on 16 vCPUs (AMD EPYC, Intel Xeon).", "r²SCAN optical spectrum in VASP, 4 runs (99 to 103 atoms): 447 to 717 s each on 16 vCPUs (AMD EPYC).", "r²SCAN response to a field in VASP (again, by damped steps, as the Born charges had missed their sum rule) (99 atoms): 1,089 s on 16 vCPUs (Intel Xeon)."]}